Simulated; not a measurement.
{"formula": "TiV4Mo", "space_group": "F-43m", "property": "optical response and colour of a metal", "method": {"name": "r²SCAN", "program": "dft", "known_error": "In our tests on 21 metals, its reflectance near 633 nm missed the measured one by 4 percentage points in the median, but by 19 to 28 in copper, TiN and AuAl₂, and in an earlier test by 38 in VN."}, "notes": ["The spectrum is that of independent particles, without local fields or spin–orbit coupling. The free electrons' damping isn't calculated, but taken as 0.1 eV. The transitions between bands are smeared by 0.1 eV, and their lifetimes, which would smooth peaks and dips, are left out.", "A reflectance is a flat surface's at normal incidence, and the colour is that of its mirror reflection in daylight. They and ε are means over polarisations. The film is free-standing and has that mean ε, and the sunlight is AM1.5G. The sphere is far smaller than the wavelength, and a value for a range is a mean over photon energy. The dip is the lowest clear local minimum from 390 to 750 nm, and its place is only rough.", "The lowest plasmon is taken as the first energy at which ε₁ rises through zero with an ε₂ under 2, or under 5 if that zero is sharp. The strongest peak of energy loss can lie far higher. Over 8 eV ε₁ often grazes zero, so the plasmon can be many eV wide, and another zero could have counted. Its energy hasn't been tested against measurement."], "structure": {"cell": {"a": 7.009}, "sites": [["Ti", "4a", 0, 0, 0], ["V", "16e", 0.6253, 0.6253, 0.6253], ["Mo", "4c", 0.25, 0.25, 0.25]], "relaxed_in": "r²SCAN", "starting_structure": "a calculated one from the Alexandria database"}, "values": {"unscreened_plasma_energy_of_free_electrons_eV": 3.21, "lowest_plasmon_eV": 10.53, "interband_onset_eV": null, "reflectance_percent": {"450 nm": 56, "550 nm": 66, "633 nm": 66, "650 nm": 66}, "permittivity_at_633_nm": {"ε1": 0.24, "ε2": 47}, "dip_in_reflectance": {"wavelength_nm": 390, "reflectance_percent": 50}, "interband_ε2": {"0.5 eV": 51, "0.75 eV": 57, "1 eV": 45, "1.25 eV": 42, "1.5 eV": 42, "2 eV": 45, "3 eV": 18, "5 eV": 9.6}, "colour_CIELAB": {"L*": 85, "a*": -4, "b*": 7, "C*": 8}, "sunlight_absorbed_by_an_opaque_piece_percent": 37, "daylight_through_a_10_nm_film_percent": 10, "absorption_of_a_small_sphere_in_water_um2_per_um3": {"400 to 700 nm": 10, "700 to 1350 nm": 2.9}, "mean_interband_ε2_from_800_to_2500_nm": 48}, "ground_state": {"method": "r²SCAN", "program": "dft", "energy_above_hull_meV_per_atom": 56, "magnetic_order": "none"}, "notes_on_the_results": {"notes": ["The mean ε₁ first rises through zero at 0.52 eV, but with an ε₂ of 58 that is too damped to count as a plasmon. The lowest zero that is sharp, or has little loss, is the plasmon at 10.53 eV.", "Up to 8 eV, the mean ε₂ of the transitions between bands has a local peak of 27 at 4.0 eV. It is already over 1 at 0.3 eV, the lowest energy that is looked at, so no onset is given. A clear window, in which it stays under 1 just above the plasmon, is looked for only where the plasmon lies under 5 eV.", "Between 0.5 and 5 eV, a small sphere of it in water absorbs with its most prominent peak at 3.08 eV, where its cross-section for each volume is 18 μm² per μm³ and ε is 0.14 + 17i. By 5 eV that cross-section has risen further, to 31. The sphere's plasmon needs ε₁ near −3.5 and a small ε₂."]}, "run_times": {"this_property": ["r²SCAN single point with independent-particle optics (6 atoms, 9×9×9 k-mesh, 98 bands, k·p interpolation between the k-points): 34 s on 4 vCPUs (AMD EPYC)."]}}